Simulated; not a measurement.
{"formula": "K3Cu3Ta2Se8", "space_group": "C2/c", "property": "Bader charges", "method": {"name": "r²SCAN+rVV10, with Bader's analysis of the density", "program": "our DFT code", "known_error": "In our tests on over 100 crystals, our DFT code's and VASP's mean charges of an element differed by 0.01 e in the median, and by about 0.3 e at most, in perchlorates, where our DFT code's match a calculation with all the electrons."}, "notes": ["Sites are numbered by element in the order of the structure's list, and are given only where an element's atoms differ by 0.05 e or more.", "A Bader charge is not an oxidation state: in a salt it's usually smaller, and in an alloy it also counts how the atoms share the space.", "Our own script averages the atoms' charges, and gives any maximum of the density on a bond between two like atoms of a non-metal or metalloid to those atoms.", "The values leave out spin–orbit coupling.", "The remaining notes are on the crystal's structure and ground state.", "r²SCAN+rVV10 puts Cu's and Ag's filled d levels too high, so such a compound's gap is typically 0.6 to 1.1 eV too narrow, and can close."], "values": {"mean_charges_e": {"K": 0.84, "Cu": 0.33, "Ta": 1.74, "Se": -0.87}, "charges_of_unlike_sites_e": {"Se1": -0.85, "Se2": -0.82, "Se3": -0.95, "Se4": -0.87}, "mean_basin_volumes_Å3": {"K": 22.4, "Cu": 14.8, "Ta": 15.3, "Se": 35.9}}, "structure": {"cell": {"a": 24.101, "b": 5.666, "c": 14.839, "beta": 121.82}, "sites": [["K", "4a", 0, 0, 0], ["K", "8f", 0.1876, 0.4726, 0.0903], ["Cu", "4e", 0, 0.7354, 0.25], ["Cu", "8f", 0.1236, 0.2285, 0.2802], ["Ta", "8f", 0.1261, 0.272, 0.7802], ["Se", "8f", 0.0343, 0.4863, 0.154], ["Se", "8f", 0.093, 0.0296, 0.879], ["Se", "8f", 0.1588, 0.0208, 0.6853], ["Se", "8f", 0.2156, 0.4789, 0.3964]], "relaxed_in": "r²SCAN+rVV10", "starting_structure": "a calculated one from the Materials Project"}, "ground_state": {"method": "r²SCAN+rVV10", "program": "our DFT code", "energy_above_hull_meV_per_atom": 0, "magnetic_order": "none"}, "run_times": {"this_property": ["Our DFT code, r²SCAN+rVV10 single point with Bader charges (32 atoms, 54 k-points): 66 s on 16 vCPUs (AMD EPYC)."]}}